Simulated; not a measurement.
{"formula": "Ti", "space_group": "P6_3/mmc", "property": "sound speeds, the Debye temperature, and rough estimates of the thermal conductivity", "method": {"name": "Christoffel's equation for sound, starting from the crystal as relaxed in vdW-DF2", "program": "VASP 6.6.1", "run_in": "vdW-DF2", "by_quantity": ["Debye temperature, longitudinal speed of sound, transverse speed of sound: vdW-DF2, from the elastic constants"], "in_general": "The elastic constants, from strained cells in the ground state's own method, give the speeds and the Debye temperature. Cahill's model gives the conductivity of a glass, and Slack's formula a rough one for the crystal, with no scattering calculated and the anharmonicity guessed from Poisson's ratio. In our test on 51 measured crystals, with r²SCAN's elastic constants, Slack's was typically off by a factor of 2.6, either way. The ground state's own program gives the stresses. Our own scripts fit the elastic constants to them, and apply the published formulas."}, "structure": {"cell": {"a": 2.97, "c": 4.704}, "sites": [["Ti", "2c", "1/3", "2/3", 0.25]], "relaxed_in": "vdW-DF2", "starting_structure": "a measured one from the Crystallography Open Database"}, "values": {"longitudinal_sound_speed_of_a_polycrystal_in_km/s": 6.08, "shear_sound_speed_of_a_polycrystal_in_km/s": 3.12, "Debye_mean_of_the_sound_speeds_in_km/s": 3.49, "highest_sound_speed_in_any_direction_in_km/s": 6.28, "lowest_sound_speed_in_any_direction_in_km/s": 2.95, "acoustic_impedance_of_a_polycrystal_in_MRayl": 26.9, "Debye_temperature_from_the_elastic_constants_in_K": 397, "least_lattice_thermal_conductivity_at_300_K_by_Cahill's_model_in_W/(m_K)": 0.88, "lattice_thermal_conductivity_at_300_K_by_Slack's_formula_in_W/(m_K)": null}, "notes_on_the_results": {"notes": ["Sound, from the elastic constants by VASP's vdW-DF2: in a polycrystal 6.08 km/s lengthwise and 3.12 in shear, from a bulk modulus of 106 GPa, a shear modulus of 43.0 GPa and a density of 4.42 g/cm³. Its acoustic impedance is 26.9 MRayl.", "The three waves' speeds in km/s are 6.13, 3.19 and 2.95 along a; 6.28, 2.95 and 2.95 along c. Over all directions they range from 2.95 to 6.28.", "Debye temperature: 397 K, from a mean speed of 3.49 km/s, which is over the single crystal's directions and weights the slowest waves most.", "Cahill's model gives 0.88 W/(m K) at 300 K for the conductivity that its lattice would have as a glass, which is roughly the least that it could have.", "In vdW-DF2 it is a metal, whose electrons carry and scatter heat, so Slack's estimate is left out."]}, "run_times": {"this_calculation": ["The learned potential PET-OMat, finite-difference Hessian to precondition DFT's relaxation, 4 runs (2 atoms): 1 to 11 s each on 4 vCPUs (Intel Xeon), summing to 23 s.", "VASP, vdW-DF2 relaxation in a fixed cell for the elastic constants, 4 runs (2 atoms, 13,122 k-points): from 71 s (1 step) to 13 min (3 steps) on 16 vCPUs (Intel Xeon), summing to 28 min.", "Together these used 7.4 vCPU-hours."]}}